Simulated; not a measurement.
{"formula": "LaCuZn", "space_group": "P-6m2", "property": "orbital make-up of the electronic states", "method": {"name": "r²SCAN, with Löwdin's projections of the states", "program": "our DFT code", "known_error": "In our tests on 61 crystals, our DFT code and VASP agreed within 0.05 eV on a centre and 1 point on a share nine times in ten, but another choice of orbitals often changes a share by 10 to 60% of itself, and typically moves a centre by 0.1 eV, or by 0.3 for an early metal's d and 0.7 for a metal's p."}, "notes": ["Our DFT code projects the states on free atoms' orbitals, made orthogonal by Löwdin's method, and our own script averages over energy, so counts and shares are approximate.", "A shell's centre is the mean energy of the middle 80% of its filled states, over all its element's atoms, and its marks are the means around their 10% and 90% points. Its count includes its share of the bonds, so a formally empty shell has one too.", "In our tests against measurement (in arXiv:1505.05245 and arXiv:2007.11150), r²SCAN put the d states of Zn and Cd 1.6 to 3.2 eV too high.", "Energies are from the Fermi level, and states are counted down to −12 eV, or −17 for La 5d and Zn 3d. A shell may have gaps between its marks, so its centre is a mean and needn't be a level. Weight in a distant band can pull a mark far out, and the centre too.", "Densities of states are of both spins, and are converged to about 5%, except beside narrow peaks and in dips. Those at the Fermi level are averaged over about 0.1 eV, so beside a steep edge they take in its tail.", "The rest of the states lies in shells that aren't named, such as most elements' outer s, or in no orbital, as between the atoms. Most metals' empty p shells aren't projected on, so their neighbours' counts and shares take in part of that weight.", "The d shell of La is wide enough to take in part of the neighbours' states, so its weight in the filled states and at the Fermi level can be too high.", "The f shell of La is empty in the free atom, so its count is mixed in from other states, and its weight in the filled states and at the Fermi level depends much on the projection."], "values": {"filled_shells": {"La 5d": {"electrons_per_atom": 2.6, "centre_eV": -2.06, "lower_mark_eV": -5.1, "upper_mark_eV": -0.2}, "La 4f": {"electrons_per_atom": 0.2, "centre_eV": -1.39, "lower_mark_eV": -4.1, "upper_mark_eV": -0.1}, "Cu 3d": {"electrons_per_atom": 9.7, "centre_eV": -3.14, "lower_mark_eV": -3.5, "upper_mark_eV": -2.7}, "Zn 3d": {"electrons_per_atom": 9.9, "centre_eV": -7.38, "lower_mark_eV": -7.5, "upper_mark_eV": -7.3}}, "states_at_the_fermi_level_per_eV_per_atom": 0.78, "mean_states_per_eV_per_atom_in_ranges_from_the_fermi_level": {"−1.5 to 0 eV": 0.51, "−0.3 to 0 eV": 0.64, "0 to 0.3 eV": 0.83, "0 to 1.5 eV": 0.78}, "shares_at_the_fermi_level_percent": {"La 5d": 57, "La 4f": 7, "Cu 3d": 3, "the rest": 32}, "states_at_the_fermi_level_per_eV_per_atom_of_its_element": {"La 5d": 1.33, "La 4f": 0.16, "Cu 3d": 0.08, "Zn 3d": 0.01}}, "structure": {"cell": {"a": 4.461, "c": 3.764}, "sites": [["La", "1a", 0, 0, 0], ["Cu", "1d", "1/3", "2/3", 0.5], ["Zn", "1f", "2/3", "1/3", 0.5]], "relaxed_in": "r²SCAN", "starting_structure": "a calculated one from the Alexandria database"}, "ground_state": {"method": "r²SCAN", "program": "our DFT code", "energy_above_hull_meV_per_atom": 20, "magnetic_order": "none"}, "notes_on_the_results": {"notes": ["Within 1.5 eV of the Fermi level the density of states, per eV and atom and averaged over about 0.1 eV, is highest (1.34) at +0.50 eV. It stays above half of that from −0.13 to +0.78 eV. Within 1.5 eV of the Fermi level it is lowest (0.19) at −1.30 eV.", "The remaining notes are on the crystal's structure and ground state.", "Another structure of this formula, one from Alexandria in space group Pnma, lies 13 meV per atom below the crystal."]}, "run_times": {"this_property": ["Our DFT code, r²SCAN single point with density of states (3 atoms, 810 k-points, 5,202-point k-mesh for the density of states): 47 s on 4 vCPUs (Intel Xeon)."]}}